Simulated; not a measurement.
{"formula": "BaMnFeAs2", "space_group": "I-4m2", "property": "magnetic ordering temperature, exchange couplings and magnons", "method": {"name": "r²SCAN linear response, with a classical Monte Carlo", "program": "The DFT code and UppASD 6.0.2"}, "notes": ["These values belong to the calculated collinear order, which may well not be the real one, and another order would have others.", "The spins are turned slightly, with all the electrons free to relax, and the energy is mapped on E = −Σ J e·e over pairs of unit vectors, so a positive J favours parallel spins.", "The model leaves out anisotropy, which can hold a collinear order against a small gain.", "The Curie–Weiss temperature is much rougher than an ordering temperature, and can have the wrong sign where couplings compete.", "A coupling's neighbours are the number of such pairs that an atom of its first site has, on average.", "The remaining notes are on the crystal's structure and ground state.", "r²SCAN puts the magnetic metals Cr, Fe and Co too low in energy beside many of their compounds, so one that has been made can seem unstable, most of all where that element is among its competing phases.", "r²SCAN's large moments can open a gap in a chalcogenide or pnictide of Fe, Co or Ni that is really a metal, as FeSe is, though a real gap may also be over twice as wide.", "r²SCAN can choose the wrong magnetic order, or give one to a crystal that really has none."], "caution": "Some of these results are doubtful; see the notes after them.", "values": {"neel_temperature_K": null, "mean_field_temperature_K": null, "curie_weiss_temperature_K": -1320, "model_keeps_the_order": false, "magnon_bandwidth_meV": null, "mean_spins_with_what_they_induce_μB": {"Mn": 4.0, "Fe": 3.32}, "chief_couplings": [{"pair": "Mn–Fe", "distance_Å": 2.88, "neighbours": 1, "spins": "opposed", "J_meV": -113.3}, {"pair": "Mn–Fe", "distance_Å": 2.88, "neighbours": 2, "spins": "opposed", "J_meV": -82.6}, {"pair": "Mn–Fe", "distance_Å": 2.88, "neighbours": 1, "spins": "parallel", "J_meV": 57.1}, {"pair": "Mn–Fe", "distance_Å": 6.44, "neighbours": 8, "spins": "25% opposed", "J_meV": {"from": -1.2, "to": 3.8}}, {"pair": "Mn–Fe", "distance_Å": 6.75, "neighbours": 2, "spins": "half opposed", "J_meV": -7.6}, {"pair": "Mn–Mn", "distance_Å": 4.07, "neighbours": 2, "spins": "opposed", "J_meV": -29.4}, {"pair": "Mn–Mn", "distance_Å": 4.07, "neighbours": 2, "spins": "parallel", "J_meV": -12.9}, {"pair": "Mn–Mn", "distance_Å": 5.76, "neighbours": 4, "spins": "half opposed", "J_meV": -4.1}, {"pair": "Fe–Fe", "distance_Å": 4.07, "neighbours": 2, "spins": "parallel", "J_meV": -50.2}, {"pair": "Fe–Fe", "distance_Å": 4.07, "neighbours": 2, "spins": "opposed", "J_meV": -13.4}]}, "structure": {"cell": {"a": 4.07, "c": 13.501}, "sites": [["Ba", "2a", 0, 0, 0], ["Mn", "2c", 0, 0.5, 0.25], ["Fe", "2d", 0, 0.5, 0.75], ["As", "4e", 0, 0, 0.3573]], "relaxed_in": "r²SCAN", "starting_structure": "a calculated one from the Open Quantum Materials Database"}, "ground_state": {"method": "r²SCAN", "program": "dft", "energy_above_hull_meV_per_atom": 40, "magnetic_order": "antiferromagnetic"}, "notes_on_the_results": {"notes": ["In this calculation it has a gap of only 0.08 eV. That is judged on a k-mesh, between whose points so narrow a gap may close.", "All of one atom's couplings add up to: Mn +377, Fe +282 meV. In such a sum each counts as positive where it favours this order. The model fades them out between 7 and 14 Å, and each sum is of the faded ones, though the chief couplings are given whole. Pairs that the crystal's symmetry relates have different couplings in this order, which no Heisenberg model on a rigid lattice would give. One cause may be that the order strains the cell, so that the pairs' lengths differ from those listed by up to 0.13 Å. The couplings are therefore averaged for all but the magnons, and then add up to: Mn +111, Fe +113 meV. In the model, parallel spins lie 230 meV per spin above this order, with the structure held.", "Cooled in UppASD, the model ends in a spiral or canted state, 5.1 meV per spin below this order. That gain is 8.3% of the cooled state's energy. In that state the Mn–Fe pairs at 2.88 Å that are opposed in this order have a mean cosine of −0.23, and the Mn–Fe pairs at 2.88 Å that are parallel in this order have a mean cosine of −0.92.", "In a classical Monte Carlo (UppASD) the cooled state orders at 118 K, against 535 K in mean field. Since that state isn't the collinear order that was calculated, neither of its temperatures is given as a value. Couplings from small turns may not hold so far from the calculated order, so they suggest only that turning some spins would lower it.", "The response is on a k-mesh of 72 points, with a smearing of 0.05 eV. The DFT code warned that this smearing is too wide for a gap on that mesh, so the couplings may be far from those at 0 K. The DFT code warned that this mesh is coarse for partly filled bands, so the couplings may be far off.", "With the same couplings, quantum spins that all had one S would have mean-field and Curie–Weiss temperatures (S + 1)/S times as large as these classical ones. But the model's moments differ in size, and if the real spins do too, no such factor holds.", "For Cr, Mn, Fe and Ni, r²SCAN's couplings are usually too strong (judging by Alaei et al., arXiv:2504.15764). Classical spins order too low, which partly hides that in the temperature.", "The remaining notes are on the crystal's structure and ground state.", "In its magnetic order, a distortion strains the crystal by up to 1.2% and shifts atoms by up to 0.09 Å, which is averaged out in the structure that is given."]}, "run_times": {"this_property": ["r²SCAN single point (20 atoms, 36 k-points, spin-polarised, light settings): 13 s on 16 vCPUs (AMD EPYC).", "r²SCAN single point with exchange couplings (20 atoms, 72 k-points, spin-polarised): 14 min on 16 vCPUs (Intel Xeon).", "UppASD, classical Heisenberg Monte Carlo temperature scan with the model's ground state and spin waves (8 spins and 792 couplings per cell, supercells of some thousands of spins): 3.0 min on 2 vCPUs (AMD EPYC).", "Together these used 3.9 vCPU-hours."]}}